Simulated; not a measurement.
{"formula": "WSb2O6", "space_group": "P2_1", "property": "lattice thermal conductivity", "of": {"temperature_K": 600}, "method": {"name": "the phonons' Boltzmann equation with three-phonon, four-phonon and isotope scattering, and wave-like tunnelling between branches, on forces from r²SCAN", "program": "The DFT code, phono3py 4.13 and FourPhonon 1.3, with our own scripts for the force constants", "known_error": "In our test of r²SCAN near 300 K on 7 crystals with such strongly damped phonons, it was typically a factor of 1.4 from the measured value, and mostly too low."}, "notes": ["The crystal is taken as perfectly ordered, and any mixing of its elements on one kind of site, as in a solid solution, would usually lower the conductivity, and greatly if their masses differ widely.", "The conductivity is a mean over directions, for the perfect lattice as it is at 0 K, whether or not that survives to this temperature.", "The force constants were fitted to the forces in 142 randomly displaced supercells, with Born charges found by perturbation theory with r²SCAN.", "The strongest bonds set the cubic forces' share, which says little of a loosely held atom.", "The carriers' medians are weighted by the heat that each mode carries, and that of the free path needn't be the product of the other two. These medians follow whichever modes still carry the heat, so more scattering can raise them.", "Branches are counted from the lowest at each wavevector.", "The phonons' mesh has 405 wavevectors, and a listed mode's share of the heat is that of all its equivalent wavevectors together. The modes nearest Γ also stand for the longer waves that the mesh misses, so their shares, and those of the lowest frequencies, depend on the mesh.", "Tunnelling between branches is in the conductivity, and is left out of the shares of the heat and of the medians.", "An element's sites are numbered in the order in which the structure lists them.", "Wavevectors q are in the reciprocal axes of the conventional cell.", "The values leave out spin–orbit coupling.", "The remaining notes are on the crystal's structure and ground state.", "The gap in r²SCAN is typically 20 to 30% too narrow, by our tests."], "caution": "Some of these results are doubtful; see the notes after them.", "values": {"conductivity_W_per_m_K": 1.5, "conductivity_by_axis_W_per_m_K": {"a": 1.8, "b": 1.3, "c": 1.5}, "isotopically_pure_conductivity_W_per_m_K": 1.5, "conductivity_in_100_nm_grains_W_per_m_K": 1.4, "conductivity_by_axis_within_one_100_nm_grain_W_per_m_K": {"a": 1.6, "b": 1.2, "c": 1.4}, "frequency_below_which_heat_is_carried_in_100_nm_grains_cm-1": {"50%": 58, "90%": 454}, "percent_of_heat_by_the_lowest_three_branches_in_100_nm_grains": 53, "lattice_thermal_diffusivity_mm2_per_s": 0.57, "isochoric_heat_capacity_MJ_per_m3_K": 2.69, "heat_carriers": {"median_free_path_nm": 5.0, "median_speed_km_per_s": 2.0, "median_lifetime_ps": 2.9, "percent_of_heat_capacity_that_carries_half_the_heat": 1.3}, "frequency_below_which_heat_is_carried_cm-1": {"50%": 51, "90%": 406}, "percent_of_heat_by_frequency_cm-1": {"0 to 100": 70, "100 to 200": 10, "200 to 300": 4, "300 to 400": 5, "400 to 500": 3, "500 to 600": 1, "600 to 700": 2, "over 700": 4}, "percent_of_heat_by_branch": {"1": 15, "2": 24, "3": 20, "4": 3, "5": 5, "6": 2, "7 to 54": 32}, "modes_that_carry_the_most_heat": [{"branch": 3, "at": "q = (1/9, 0, 0)", "equivalent_wavevectors": 2, "frequency_cm-1": 30, "speed_km_per_s": 4.2, "lifetime_ps": 13, "percent_of_heat": 3.3}, {"branch": 3, "at": "q = (0, 1/9, 0)", "equivalent_wavevectors": 2, "frequency_cm-1": 26, "speed_km_per_s": 3.4, "lifetime_ps": 14, "percent_of_heat": 2.8}, {"branch": 2, "at": "q = (1/9, 0, 0)", "equivalent_wavevectors": 2, "frequency_cm-1": 19, "speed_km_per_s": 2.8, "lifetime_ps": 22, "percent_of_heat": 2.6}, {"branch": 2, "at": "q = (1/9, 1/9, 0)", "equivalent_wavevectors": 4, "frequency_cm-1": 25, "speed_km_per_s": 2.3, "lifetime_ps": 15, "percent_of_heat": 2.0}, {"branch": 3, "at": "q = (1/9, 1/9, 0)", "equivalent_wavevectors": 4, "frequency_cm-1": 39, "speed_km_per_s": 3.5, "lifetime_ps": 6.0, "percent_of_heat": 2.0}, {"branch": 2, "at": "q = (0, 0, 1/5)", "equivalent_wavevectors": 2, "frequency_cm-1": 17, "speed_km_per_s": 2.3, "lifetime_ps": 22, "percent_of_heat": 1.8}, {"branch": 3, "at": "q = (0, 0, 1/5)", "equivalent_wavevectors": 2, "frequency_cm-1": 32, "speed_km_per_s": 4.2, "lifetime_ps": 6.3, "percent_of_heat": 1.8}, {"branch": 1, "at": "q = (1/9, 1/9, −1/5)", "equivalent_wavevectors": 4, "frequency_cm-1": 27, "speed_km_per_s": 2.3, "lifetime_ps": 11, "percent_of_heat": 1.5}], "heat_capacity_weighted_anharmonic_linewidth_percent_of_frequency": 5.6, "cubic_forces_at_classical_thermal_displacements_percent_of_harmonic": 20, "four_phonon_percent_of_heat_carrying_phonons_scattering": 15, "tunnelling_percent_of_conductivity": 38}, "structure": {"cell": {"a": 5.578, "b": 4.989, "c": 9.289, "beta": 96.79}, "sites": [["W", "2a", 0.2432, 0, 0.4904], ["Sb", "2a", 0.1155, 0.5091, 0.1679], ["Sb", "2a", 0.3862, 0.4025, 0.8311], ["O", "2a", 0.0331, 0.6838, 0.5588], ["O", "2a", 0.1108, 0.2736, 0.9338], ["O", "2a", 0.2337, 0.8064, 0.3153], ["O", "2a", 0.2699, 0.096, 0.6877], ["O", "2a", 0.3861, 0.6452, 0.0618], ["O", "2a", 0.463, 0.2372, 0.443]], "relaxed_in": "r²SCAN", "starting_structure": "a calculated one from the Materials Project"}, "ground_state": {"method": "r²SCAN", "program": "dft", "energy_above_hull_meV_per_atom": 0, "magnetic_order": "none"}, "notes_on_the_results": {"notes": ["The conductivity would be 11% higher without four-phonon scattering, and 1% lower in the relaxation-time approximation.", "Our own correction for the longest sound waves, which phono3py's mesh samples poorly, gives 8% of the conductivity.", "The grains' walls are taken to scatter every phonon. The conductivity in grains includes 0.58 W/(m K) of tunnelling, which was calculated again with the walls' scattering added to the modes' widths. The values by axis within one grain include tunnelling.", "Tunnelling isn't calculated again for the mean values without four-phonon scattering and with one isotope of each element, but is held at 0.58 W/(m K).", "By the fitted force constants, the lowest optical mode at Γ is 52 cm⁻¹, moving the atoms mostly along a, with 47% of its kinetic energy on Sb (24% on Sb1 and 23% on Sb2), 37% on W and 16% on O; and the lowest mode of the waves that double the cell, at q = (0, 0, 1/2), is 23 cm⁻¹, moving the atoms mostly along b, with 46% of its kinetic energy on Sb (25% on Sb1 and 21% on Sb2), 40% on W and 14% on O. Under 40 cm⁻¹ the fit can be off by tens of cm⁻¹, and can hide a weak instability. A mode can be low because its atoms are heavy, so these shares needn't show which atom is held most loosely.", "At 600 K its phonons are strongly damped. Heat then also shifts their frequencies, which is left out, and can change the value by a third or more.", "A separate calculation of its harmonic spectrum, by frozen waves, found no imaginary mode at its own wavevectors."]}, "run_times": {"this_property": ["Drawing of randomly displaced supercells: 2 s on 4 vCPUs (AMD EPYC).", "r²SCAN single point, 134 runs: from 7 s (54 atoms, 2×2×2 k-mesh) to 40 s (72 atoms, 2×2×2 k-mesh) on 16 vCPUs (Intel Xeon), summing to 34 min.", "r²SCAN single point, 12 runs: from 21 s (54 atoms, 6 k-points) to 30 s (90 atoms, 2 k-points) on 4 vCPUs (Intel Xeon), summing to 4.9 min.", "r²SCAN DFPT permittivity and Born charges with their ground state (18 atoms, 60 k-points, further k-points of its own for the field's response): 46 s on 16 vCPUs (Intel Xeon).", "phono3py and FourPhonon, phonon Boltzmann transport with three-phonon scattering and randomly sampled four-phonon processes, after a fit of force constants to given forces (18 atoms, 405 three-phonon q-points): 7.2 min on 16 vCPUs (AMD EPYC).", "Together these used 11 vCPU-hours."]}}